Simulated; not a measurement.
{"formula": "KAu(IO3)4", "space_group": "C2", "property": "point defect", "of": {"defect": "F on O's site", "site": ["O", "4c", 0.0263, 0.4297, 0.1983]}, "method": {"name": "r²SCAN supercell at one k-point, searched from several starting structures in PBEsol, corrected for its size, and set against HSE06's band edges", "program": "VASP 6.6.1, with our DFT code for the band edges and the permittivity, and pydefect 0.10.1 for the correction"}, "notes": ["The remaining notes are on the crystal's structure and ground state.", "In our tests on compounds of Rh, Ir, Pd, Pt or Au with oxygen or a halogen, the gap in r²SCAN was typically 30 to 50% narrower than HSE06's, which may itself be too wide."], "caution": "Some of these results are doubtful; see the notes after them.", "values": {"host_band_gap_eV": 3.74, "stable_charges": [1], "further_charges_may_be_stable": true, "transition_levels": [], "formation_energy_with_fermi_level_at_valence_band_top_eV": {"+1": -1.52}, "formation_energy_with_fermi_level_in_mid_gap_eV": 0.35, "growth_for_these_energies": {"chemical_potentials_from_elements_at_0_K_eV": {"F": -2.0, "O": 0.0}, "in_equilibrium_with": ["solid K₂Au(IO₃)₅ from the Materials Project", "solid Au₂O₃ from the Materials Project", "solid KIO₂F₂ from the Materials Project"]}}, "structure": {"cell": {"a": 13.477, "b": 5.485, "c": 8.373, "beta": 108.96}, "sites": [["K", "2a", 0, -0.008, 0], ["Au", "2b", 0, 0.8187, 0.5], ["I", "4c", 0.1533, 0.506, 0.3423], ["I", "4c", 0.1786, 0.5553, 0.8341], ["O", "4c", 0.0263, 0.4297, 0.1983], ["O", "4c", 0.1029, 0.8366, 0.7308], ["O", "4c", 0.1177, 0.82, 0.4043], ["O", "4c", 0.15, 0.3466, 0.5291], ["O", "4c", 0.1984, 0.1473, 0.1888], ["O", "4c", 0.1962, 0.6819, 0.0409]], "relaxed_in": "r²SCAN", "starting_structure": "a calculated one from the Materials Project"}, "ground_state": {"method": "r²SCAN", "program": "our DFT code", "energy_above_hull_meV_per_atom": 0, "magnetic_order": "none"}, "notes_on_the_results": {"notes": ["Charges from +1 to −1 were calculated, in a supercell of 72 atoms whose images lie 10.0 Å apart. There, at one mean-value k-point, away from Γ, VASP relaxed 13 defect structures with PBEsol, and then, with r²SCAN, the best at each charge that the defect held. A relaxation stops, often at its first step in the second functional, once it is predicted to gain under 4 meV more in the first or 8 meV in the second, and that gain is counted. One that runs out of steps may have up to 50 meV left. The size correction (after Kumagai and Oba) uses a static permittivity of 6.8 to 11.2 by axis. Of three sites it is on the one that is lowest at a charge of +1, by 0.14 and 0.39 eV in PBEsol. Its other charges were started only there, and on another site its levels may differ. Of the six sites that O has, only three were calculated.", "Aligned by the mean electrostatic potential, HSE06's valence-band top lies 0.69 eV below r²SCAN's, and its conduction-band bottom 0.44 eV above r²SCAN's, whose gap is 2.61 eV with the supercell's settings. These values leave out spin–orbit coupling, which widens the ground state's gap by 0.02 eV. Unless it is said below, a deep level stays put while those edges move, so its depth changes by that edge's shift.", "At a charge of +1, it has 1 I at 1.96 Å, where O had 1 I at 1.79 Å, and lies 0.3 Å off the site. At a charge of −1, it has 1 I at 2.09 Å and 1 K at 2.73 Å, where O had 1 I at 1.79 Å and 1 K at 2.87 Å (of which 1 I is now 3.03 Å away), and lies 1.1 Å off the site.", "By these energies the crystal can't form from I₂ and O₂ at 1000 K and 1 bar (−1.06 eV for I and −1.10 eV for O), so the growth that needs the least of those gases is taken, whether or not it is the best.", "The following capture's numbers are only for information, and aren't settled, since the energy of one of its two charges isn't. At a charge of −1 the defect can capture a hole from the valence-band top, which frees 2.47 eV. The atoms then move, by 4.3 amu^½ Å in mass-weighted distance, and give 0.89 eV to phonons, so the emission peaks at 1.58 eV. Of that relaxation, 0.22 eV is the correction for the cell's size, mostly for the ions' polarisation beyond it. The motion and its forces are only those within the cell. By the forces that set off that motion, the phonons' mean energy is 42 meV, and so the Huang–Rhys factor is 21. That makes the band 0.45 eV wide at half its height in the cold, and 0.55 eV at 300 K. The two states' parabolas cross 0.71 eV up, which is the classical barrier to capture without light. Any error in HSE06's gap passes into these energies. This capture is at the level (0/−1), 2.47 eV above the valence-band top and 1.27 eV below the conduction-band bottom. That isn't among the levels above, since the state at a charge of 0 misses being stable by 0.16 eV where it comes nearest. In that state, with one unpaired electron and 69% of the atoms' spin on one I and one O, it has 2 I at 2.26 to 2.57 Å, 1 O at 2.74 Å and 1 K at 2.77 Å, where O had 1 I at 1.79 Å and 1 K at 2.87 Å, and lies 0.6 Å off the site.", "At a charge of −1, but for the move of the conduction-band bottom to HSE06's, electrons are bound hardly more deeply than in the perfect crystal, if at all, and may lie on the host. So that charge isn't counted. Whether a charge more negative than +1 is stable isn't known, since that turns on an energy that this method can't give.", "These numbers aren't settled, and are only for information. With the Fermi level at the valence-band top, the formation energy came out at 1.26 eV at a charge of 0 and 3.73 eV at −1. Counted from the valence-band top, the runs put the level (+1/−1) at 2.63 eV.", "With the Fermi level less than 1.52 eV above the valence-band top its energy is below zero, so it would form until it had pushed the Fermi level back.", "Only the nearest neighbours are listed, so longer bonds may be left out. HSE06 often makes so wide a gap too narrow, by a few tenths of an eV or, in the widest, by over 2 eV, so levels may lie further from one edge or both than is given, and one just inside the true gap may be missed. The edges' error also passes into the formation energies of charged states, and of those with a shallow or localised carrier.", "Another form of this crystal is 2 meV per atom lower, so this one may be unstable to a distortion that this supercell can't hold."], "on_the_method": {"known_error": "Twenty donors' levels were 0.15 eV from measured ones on average, but the seven deeper than 0.1 eV were 0.4 off and the worst 1.4; formation energies were 0.5 eV off for Schottky and Frenkel pairs, nearly all in halides, and a like calculation of neutral oxygen vacancies was 0.8 eV off."}}, "run_times": {"this_property": ["Our DFT code, r²SCAN single point (18 atoms, 36 k-points): 22 s on 4 vCPUs (Intel Xeon).", "Our DFT code, HSE06 single point with band energies (18 atoms, 36 k-points, bands at 3 k-points): 4.1 min on 16 vCPUs (Intel Xeon).", "Our DFT code, r²SCAN single point with band energies (18 atoms, 72 k-points, bands at 4 k-points): 38 s on 4 vCPUs (Intel Xeon).", "Our DFT code, r²SCAN DFPT Γ-point phonons, permittivity and Born charges with their ground state (18 atoms, 50 k-points, further k-points of its own for the field's response): 96 s on 16 vCPUs (Intel Xeon).", "pydefect, finite-size charge corrections, 13 runs: 2 to 4 s each on 4 vCPUs, summing to 33 s.", "Its runs, timed or not, include those on the perfect crystal, and any on an element, but not those behind its hull of competing phases."]}}